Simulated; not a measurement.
{"material": "amorphous Zr₄₇Si₂₉Y₂₄ oxide", "nominal_atomic_percent": {"O": 65.28, "Si": 10.07, "Y": 8.33, "Zr": 16.32}, "how_its_cells_were_made": "The learned potential PET-MAD-S 1.6 cooled 6 melts of about 98 atoms (starting temperature 4100 to 4400 K) at 90 to 97 K/ps, with its pressure corrected to DFT's, to 45% of their starting temperature, and then to 300 K in a few ps. VASP, in r²SCAN+rVV10 without spin, then relaxed each glass's atoms and volume at 0 K. Springs kept the hot anions from pairing. So fast a quench leaves more disorder than a real glass has, and the composition may really crystallise or unmix.", "cell": "Number 5 of 6. One cell's values scatter about the glass's.", "atoms_in_the_cell": {"O": 64, "Si": 10, "Y": 8, "Zr": 16}, "structure": {"method": "A learned potential's quench, last relaxed in r²SCAN+rVV10 by our DFT code.", "cubic_cell_side_angstrom": 10.792, "positions_angstrom": {"O": [[6.3, 2.34, 7.53], [2.5, 1.57, 0.85], [7.93, 4.43, 0.26], [8.42, 7.16, 9.87], [6.64, 10.71, 6.58], [5.95, 6.44, 5.08], [3.04, 7.54, 7.31], [5.79, 6.27, 0.29], [4.11, 7.68, 9.73], [5.77, 8.98, 2.53], [9.36, 8.77, 1.22], [5.01, 3.36, 0.53], [0.95, 1.3, 9.44], [7.47, 9.21, 8.53], [9.81, 3.12, 3.41], [1.1, 8.27, 5.5], [2.95, 0.04, 3.19], [10.71, 9.0, 9.31], [2.26, 9.97, 8.11], [9.23, 4.72, 8.01], [10.09, 6.26, 1.71], [0.22, 0.43, 1.45], [1.84, 2.58, 6.14], [5.62, 8.02, 7.34], [2.28, 9.54, 10.7], [5.04, 0.03, 8.8], [7.97, 4.77, 5.71], [9.83, 2.1, 7.28], [4.8, 10.77, 0.8], [0.88, 3.9, 8.11], [7.11, 2.23, 9.9], [5.81, 0.56, 3.8], [0.73, 8.63, 2.63], [0.84, 0.23, 5.44], [9.47, 9.53, 6.44], [0.72, 6.7, 8.25], [7.33, 9.2, 4.55], [5.59, 3.85, 5.11], [9.75, 3.14, 9.74], [4.72, 8.99, 4.8], [3.22, 2.69, 3.69], [7.89, 6.9, 7.31], [1.26, 6.79, 0.04], [3.32, 6.5, 4.84], [3.33, 2.73, 8.48], [9.52, 7.69, 3.74], [6.6, 2.71, 2.43], [6.6, 8.89, 10.77], [0.88, 4.21, 0.26], [7.89, 1.93, 4.86], [9.55, 0.22, 3.8], [4.75, 5.32, 2.88], [5.6, 5.56, 8.32], [8.91, 0.28, 9.27], [3.36, 5.39, 0.04], [3.02, 4.84, 6.88], [10.04, 6.18, 5.93], [1.09, 4.99, 4.79], [7.43, 5.16, 3.29], [2.0, 5.29, 2.3], [9.12, 2.14, 1.02], [4.16, 0.85, 5.98], [3.76, 7.53, 1.64], [7.37, 0.03, 1.52]], "Si": [[6.67, 5.0, 4.72], [6.11, 9.88, 1.13], [5.94, 9.75, 4.0], [10.12, 7.81, 2.22], [8.35, 2.92, 10.64], [1.87, 5.41, 0.7], [2.32, 3.44, 7.43], [10.16, 3.36, 8.18], [4.23, 6.77, 0.27], [8.78, 5.7, 6.77]], "Y": [[9.81, 5.25, 3.72], [5.29, 3.56, 9.16], [4.21, 9.67, 7.04], [4.49, 1.74, 2.04], [10.11, 1.92, 5.1], [0.07, 10.74, 7.94], [3.13, 0.58, 9.74], [10.08, 5.85, 10.17]], "Zr": [[8.91, 9.23, 10.16], [1.32, 6.53, 6.3], [4.57, 7.27, 3.45], [6.49, 7.39, 9.23], [7.59, 8.82, 6.5], [2.61, 1.11, 4.87], [1.91, 8.12, 9.16], [6.94, 0.57, 8.53], [4.57, 6.34, 6.76], [2.84, 4.64, 3.93], [1.79, 10.13, 1.71], [6.09, 1.84, 5.62], [6.27, 4.54, 1.59], [10.44, 9.35, 4.66], [8.19, 1.44, 2.77], [0.54, 2.08, 0.38]]}}, "density": {"method": "The volume that VASP's r²SCAN+rVV10 gave after the learned potential's quench.", "known_error": "It was 4% from the measured density (root mean square) in 45 oxide glasses and dense films.", "g_per_cm3": 4.59}, "thermal_conductivity": {"method": "Calculated by the harmonic theory of Allen and Feldman, in r²SCAN+rVV10 without spin, by our plane-wave PAW DFT code. That relaxed the cell's atoms again at its volume, to 0.003 eV/Å, and found its force constants by perturbation theory, at 500 eV and Γ. They were interpolated to 4×4×4 wavevectors, with the long-ranged forces of the Born charges. A mode's diffusivity sums its couplings to the others by the heat flux, and we gave that sum's delta function a Gaussian's standard deviation of 1.2 meV, which is four spacings of the lower half of the modes. The modes have Bose–Einstein statistics, and the structure is frozen at every temperature. Anharmonicity, the long free paths of sound waves, any electrons' heat and a film's interfaces are left out.", "known_error": "It usually reads low, and it failed its check on films. For about 55 bulk oxide glasses at room temperature, it gave a median 0.8 of the measured value, and 0.65 to 1.1 for eight in ten. About a quarter of those were measured as diffusivities, which we multiplied by our own heat capacities. For 19 oxide and nitride films the median was 0.8 too, but that range was 0.5 to 1.6, and it predicted the changes between one laboratory's films no better than assuming none. In–Zn and In–Ga–Zn oxides read 0.45 to 0.75, and no oxide of Hf or Zr could be checked. Other temperatures are nearly unchecked, and the cold values can be much lower still, as Si₃N₄'s was at 100 K.", "at_300_k_w_per_m_k": 0.899, "along_x_y_and_z_at_300_k_w_per_m_k": [0.921, 0.882, 0.893], "by_temperature_w_per_m_k": {"100 K": 0.46, "150 K": 0.633, "200 K": 0.754, "250 K": 0.839, "300 K": 0.899, "400 K": 0.974, "500 K": 1.02, "600 K": 1.04}}, "dielectric_response": {"method": "Perturbation theory in r²SCAN+rVV10 by our DFT code, on a shifted 2×2×2 mesh, with the ions' part from the harmonic modes at Γ. One soft mode can dominate that part in a cell.", "known_error": "These weren't themselves checked against measurements. In 356 oxide cells both constants were a median 2% above those of a method in VASP, whose static constant erred by about 25% against measured oxides. That one was 1.6 to 1.8 times too high for five of nine films with much La or Zr, and only 0.4 to 0.6 of the four highest measured constants, those of Nb₂O₅, SrTa₂O₆, LaLuO₃ and a bismuth borate.", "electronic_dielectric_constant": 3.8, "static_dielectric_constant": 17.6, "mean_born_charges_e": {"O": -2.26, "Si": 3.47, "Y": 3.84, "Zr": 4.95}}, "run_times": ["r²SCAN+rVV10 relaxation, perturbation theory with a field and Allen–Feldman sums in our DFT code (98 atoms): 546 s on 16 vCPUs (AMD EPYC)."]}